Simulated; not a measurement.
{"formula": "Li5TaO5", "space_group": "C2/m", "property": "point defect", "of": {"defect": "Mg on Li's site", "site": ["Li", "4i", 0.2856, 0, 0.1535]}, "method": {"name": "HSE06 supercell at one k-point, with the atoms held where r²SCAN left them after a search in PBEsol, and corrected for its size", "program": "VASP 6.6.1, with our DFT code for the band gap and the permittivities, and pydefect 0.10.1 for the correction", "known_error": "Twenty donors' levels were 0.13 eV from measured ones on average, but the eight deeper than 0.1 eV were 0.3 off and the worst 1.2."}, "notes": ["Charges from +1 to −1 were calculated, in a supercell of 88 atoms whose images lie 9.7 Å apart. There, at one mean-value k-point, away from Γ, VASP relaxed twelve defect structures with PBEsol, and then, with r²SCAN, the best at each charge that the defect held. A relaxation stops, often at its first step in the second functional, once it is predicted to gain under 4 meV more in the first or 8 meV in the second, and that gain is counted. One that runs out of steps may have up to 50 meV left. The size correction (after Kumagai and Oba) uses a static permittivity of 12 to 33 by axis. Of three sites it is on the one that is lowest at a charge of +1, by 0.37 and 0.60 eV in PBEsol. Its other charges were started only there, and on another site its levels may differ.", "Only the nearest neighbours are listed, so longer bonds may be left out.", "In such a compound of Ta, HSE06's gap may be too wide as well as too narrow, and the levels' depths err with it.", "The remaining notes are on the crystal's structure and ground state.", "In a wide-gap oxide of Ti, V, Nb, Ta, Mo or W, the gap in r²SCAN is typically 0 to 15% below the measured edge of absorption, by our tests."], "caution": "Some of these results are doubtful; see the notes after them.", "values": {"host_band_gap_eV": 5.37, "stable_charges": [1, 0], "further_charges_may_be_stable": true, "transition_levels": [{"charges": "+1/0", "above_valence_band_eV": null, "below_conduction_band_eV": null}]}, "structure": {"cell": {"a": 9.709, "b": 3.993, "c": 5.794, "beta": 108.64}, "sites": [["Li", "2a", 0, 0, 0], ["Li", "4i", 0.2856, 0, 0.1535], ["Li", "4i", 0.3081, 0, 0.6393], ["Ta", "2c", 0, 0, 0.5], ["O", "2d", 0, 0.5, 0.5], ["O", "4i", 0.1459, 0, 0.3265], ["O", "4i", 0.1569, 0, 0.8177]], "relaxed_in": "r²SCAN", "starting_structure": "a calculated one from the Materials Project"}, "ground_state": {"method": "r²SCAN", "program": "our DFT code", "energy_above_hull_meV_per_atom": 4, "magnetic_order": "none"}, "notes_on_the_results": {"notes": ["VASP then ran HSE06 on two of the defect's structures and on the perfect cell, with the atoms held. Those are the states that were stable in r²SCAN or might become so, and the hybrid hasn't tested any other charge. The valence-band top is the perfect cell's highest level, moved by r²SCAN's step from its k-point to the true top, and the gap of 5.4 eV is HSE06's by our DFT code. These values leave out spin–orbit coupling, which narrows the ground state's gap by 0.05 eV.", "As the Fermi level rises through the gap, the defect's charge goes from +1 to 0. (+1/0) isn't settled: at a charge of 0, the study in r²SCAN, with self-interaction taken out, traps its electron, and the hybrid binds it less than that study does, and by under 0.6 eV if at all, on a structure from that study. It isn't known whether the defect can turn negative.", "Counting from the valence-band top, the study from r²SCAN's energies, in the same gap, has (+1/0) at 4.70 eV. That study's energy at a charge of 0 isn't plain r²SCAN's, whose self-interaction tends to spread a carrier. The trapped electron's energy is taken from its orbital, as calculated in the same structure without that carrier.", "At a charge of +1, it has 5 O at 1.95 to 2.15 Å, where Li had 4 O at 1.93 to 2.07 Å.", "With self-interaction taken out, the study in r²SCAN traps an electron 0.67 eV from the conduction-band bottom, at a charge of 0. Methods can differ by half an eV or more on such a carrier, even on one structure.", "At a charge of −1 the extra electrons spread widely from each of the search's usual starting structures that settled in PBEsol, whose conduction band lies too low. So four distorted starting structures were relaxed again at a k-point where that band lies 0.21 eV higher. None gave a settled structure with those electrons localised in the gap. A DX centre isn't ruled out.", "These further numbers aren't settled. A state at a charge of 0 isn't counted, since a carrier is bound less than in r²SCAN with its self-interaction taken out. If it is counted, then by HSE06's own states, at +1 and 0, (+1/0) lies 0.21 eV below the conduction-band bottom. The energy of so spread an electron depends on the cell. At its one k-point, the perfect crystal's lowest empty level lies 0.07 eV above the conduction-band bottom, and the electron gains up to 0.15 eV by exchange with itself.", "No starting structure put a second electron into the first one's distortion, so a state with two may lie lower than any here, which would deepen its level or add one.", "The remaining notes are on the crystal's structure and ground state.", "Learned potentials relaxed some other structures of this formula and put them higher, and DFT didn't calculate them, so one may still be lower."]}, "run_times": {"this_property": ["Our DFT code, r²SCAN single point (11 atoms, 100 k-points): 6 s on 4 vCPUs (AMD EPYC).", "Our DFT code, HSE06 single point with band energies (11 atoms, 50 k-points, bands at 5 k-points): 25 s on 16 vCPUs (AMD EPYC).", "Our DFT code, r²SCAN single point with band energies (11 atoms, 240 k-points, bands at 4 k-points): 8 s on 4 vCPUs (AMD EPYC).", "Our DFT code, r²SCAN DFPT Γ-point phonons, permittivity and Born charges with their ground state (11 atoms, 100 k-points, further k-points of its own for the field's response): 19 s on 16 vCPUs (AMD EPYC).", "pydefect, finite-size charge corrections, 18 runs: 2 to 7 s each on 4 vCPUs, summing to 61 s.", "Its runs, timed or not, include those on the perfect crystal, and the semilocal search for the defect's structures."]}}